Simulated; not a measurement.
{"formula": "Na2CeYTe4", "space_group": "P2/m", "property": "relaxed structure and formation energy", "method": {"name": "r²SCAN+rVV10", "program": "dft", "known_error": "On compounds with a large volume per atom in our tests, it missed measured formation enthalpies by 0.06 eV per atom and volumes by 1.7% on average. Its competing phases and elements may have used any of our builds. Put on one zero, their energies agreed within 0.13 meV per atom in nine of ten, but about one magnetic run in fifty ended in another state."}, "notes": ["A learned potential took the relaxation's first steps, and DFT finished it. No distortion of lower symmetry was looked for, except any that an order of spins or orbitals brings, so the crystal may be unstable against one.", "The values with spin–orbit coupling rest on a further run, with no atom moved and the spins started along c. All the others leave it out.", "The hull is built from a list of measured and predicted phases of these elements, in the same method. Most of those were relaxed by a learned potential and then loosely by DFT, which in a few left the potential's cell as it was.", "In our tests the cohesive energies of 22 transition metals missed by 0.4 eV per atom on average, and a compound carries its elements' errors in proportion.", "A label such as Na1 counts that element's sites, in the structure's order.", "The formation energy is relative to bcc Na, fcc Ce, hcp Y (ferromagnetic in r²SCAN+rVV10, unlike the real metal; the moments lower that metal by about 40 meV per Y atom) and trigonal Te.", "Our list of phases has no other structure of this formula, so none was compared.", "r²SCAN leaves the 4f electron of trivalent Ce at the Fermi level, which can make an insulator a metal. A partly filled 4f shell has several states in r²SCAN, and a calculation can end in one that is up to 0.1 eV per atom above the lowest.", "Its gap is called direct or indirect in the zone of the magnetic cell, which is twice as large as the crystal's primitive cell and folds its bands.", "r²SCAN+rVV10 can choose the wrong magnetic order, or give one to a crystal that really has none.", "The moment on Ce is the spin alone, without the orbital moment, which opposes the spin and is usually larger."], "caution": "Some of these results are doubtful; see the notes after them.", "values": {"formation_energy_eV_per_atom": -1.569, "energy_above_hull_meV_per_atom": 4, "cohesive_energy_eV_per_atom": 4.19, "band_gap_eV": 0.93, "gap_is_direct": true, "least_direct_gap_eV": 0.93, "density_g_per_cm3": 5.04, "volume_Å3_per_atom": 32.32, "magnetic_order": "antiferromagnetic", "kind_of_order_is_decided_in_this_method": false, "net_moment_μB_per_formula_unit": 0.0, "formation_energy_with_spin_orbit_eV_per_atom": -1.561, "band_gap_with_spin_orbit_eV": 0.87, "dimensions_of_bonding": 3, "is_polar": false, "nearest_neighbours_Å": {"Y–Te": 3.1, "Ce–Te": 3.18, "Na–Te": 3.19}, "neighbours": {"Na1": "6 Te at 3.27 Å [NaTe₆ octahedron, angles 87 to 93°]", "Na2": "6 Te (2 at 3.19 and 4 at 3.20 Å) [NaTe₆ octahedron, angles 87 to 93°]", "Ce": "6 Te at 3.18 Å [CeTe₆ octahedron]", "Y": "6 Te (2 at 3.10 and 4 at 3.11 Å) [YTe₆ octahedron]", "Te1": "1 Y at 3.10 Å, 2 Ce at 3.18 Å and 3 Na (2 at 3.20 and 1 at 3.27 Å)", "Te2": "2 Y at 3.11 Å, 1 Ce at 3.18 Å and 3 Na (1 at 3.19 and 2 at 3.27 Å)"}, "lowest_mixture_of_other_formulas": [{"formula": "NaCeTe2", "space_group": "Fd-3m", "share_of_atoms": 0.5, "formation_energy_eV_per_atom": -1.569, "structure_is_by_analogy": true}, {"formula": "NaYTe2", "space_group": "R-3m", "share_of_atoms": 0.5, "formation_energy_eV_per_atom": -1.577, "structure_is_by_analogy": true}], "energy_above_that_mixture_meV_per_atom": 4}, "structure": {"cell": {"a": 7.775, "b": 4.485, "c": 7.853, "beta": 109.22}, "sites": [["Na", "1a", 0, 0, 0], ["Na", "1e", 0.5, 0.5, 0], ["Ce", "1f", 0, 0.5, 0.5], ["Y", "1g", 0.5, 0, 0.5], ["Te", "2m", 0.2554, 0, 0.7417], ["Te", "2n", 0.2619, 0.5, 0.2626]], "relaxed_in": "r²SCAN+rVV10", "before_relaxation": {"source": "a calculated one from the Alexandria database", "space_group": "P2/m", "cell": {"a": 7.801, "b": 4.505, "c": 7.977, "beta": 109.04}, "sites": [["Na", "1a", 0, 0, 0], ["Na", "1e", 0.5, 0.5, 0], ["Ce", "1f", 0, 0.5, 0.5], ["Y", "1g", 0.5, 0, 0.5], ["Te", "2m", 0.2532, 0, 0.7376], ["Te", "2n", 0.2621, 0.5, 0.2659]]}}, "notes_on_the_results": {"notes": ["The lowest orders that were compared lie within 1 meV per magnetic atom of each other, so in this method the crystal would order only below about 10 K, if at all, unless other pairs of spins couple more strongly.", "Through its 6 Te, Na1 shares edges with 6 Na, 4 Ce and 2 Y, and corners with 6 Y. Through its 6 Te, Na2 shares edges with 6 Na, 2 Ce and 4 Y, and corners with 6 Ce. Through its 6 Te, Ce shares edges with 6 Na, 2 Ce and 4 Y, and corners with 6 Na. Through its 6 Te, Y shares edges with 6 Na, 4 Ce and 2 Y, and corners with 6 Na.", "The magnetic order is undecided, since the lowest states are too close to rank with confidence.", "The gap depends on the order: in r²SCAN+rVV10 and on the same k-points, another state, with a net moment of 1.0 μB per formula unit, has a gap that is 0.06 eV narrower.", "Beside the open 4f shell of trivalent Ce, the gap in r²SCAN+rVV10 usually opens at the 4f levels, and one of this size was typically a third of HSE06's in our tests."]}, "run_times": {"relaxation_and_ground_state": ["The learned potential PET-MAD, first guess at the structure, which DFT may not use (8 atoms): 10 s on 4 vCPUs (AMD EPYC).", "r²SCAN+rVV10 single point, 4 runs (8 atoms, spin-polarised): from 81 s (80 k-points, light settings) to 1.8 min (36 k-points) on 4 vCPUs (Intel Xeon), summing to 6.0 min.", "r²SCAN+rVV10 single point, 15 runs (spin-polarised): from 25 s (16 atoms, 40 k-points, light settings) to 2.7 min (16 atoms, 72 k-points) on 16 vCPUs (Intel Xeon), summing to 15 min.", "r²SCAN+rVV10 relaxation (8 atoms, 80 k-points, spin-polarised, 6 steps): 1.9 min on 16 vCPUs (Intel Xeon).", "r²SCAN+rVV10 single point (8 atoms, 80 k-points, light settings): 17 s on 4 vCPUs (Intel Xeon).", "r²SCAN+rVV10 single point (32 atoms, 24 k-points, spin-polarised, light settings): 92 s on 16 vCPUs (Intel Xeon).", "r²SCAN+rVV10 single point with band energies, 3 runs (16 atoms, spin-polarised): from 73 s (36 k-points, bands at 10 k-points) to 2.1 min (72 k-points, bands at 43 k-points) on 16 vCPUs, summing to 5.3 min.", "r²SCAN+rVV10+SOC single point with band energies (16 atoms, 36 k-points, bands at 10 k-points): 9.4 min on 16 vCPUs (Intel Xeon).", "Together these used 9.2 vCPU-hours."]}}